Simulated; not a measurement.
{"material": "amorphous Hf₀.₆Be₀.₄O₁.₆ on GaN", "family": "amorphous insulators on GaN and silicon carbide", "design": {"channel": "GaN", "host": "Hf", "guest": "Be", "share": 0.4, "nitrogen": 0}, "what": "one periodic stack of amorphous Hf₀.₆Be₀.₄O₁.₆ and GaN(0001), with two interfaces", "formula": "Be18Ga120Hf27H18N120O81", "method": "Quenched from the melt with the learned potential PET-MAD, and partly relaxed in r²SCAN with the channel's inner planes held. The barriers use this stack's line-up, HSE06 edges for the channel, and dielectric-dependent PBE0 edges for the vibrating glass. The channel is two mirrored halves, whose backs are capped with hydrogen and face each other across a gap.", "check_against_measurements": {"summary": "Barriers for holes were compared with 18 photoemission values from three groups, mostly of simple oxides on GaN. A change of insulator within one group's values was 0.63 eV off, against 1.03 eV for predicting no change, but among the metal oxides alone it was hardly better than predicting no change. Barriers for electrons failed the same check (1.6 eV off, no better than no change), and oxynitrides, the interface's own dipole and the other properties are unchecked.", "properties": {"barrier for holes": {"bar": "missed, with an error in a change of 0.63 eV, where 0.5 was allowed and predicting no change gives 1.03", "least_change_taken_as_resolved": "0.65 eV"}}, "failed": {"barrier for electrons": "an error in a change of 1.63 eV, against a bar of 0.50 and 1.60 for predicting no change"}}, "known_limit": "Against 12 measured cases on GaN and SiC, ten of this method's conduction edges were within about 0.8 eV, as often high as low. MgO's was about 3 eV too low, and that of an oxide of Al and Ti 1.5 eV too high. So a change in the barrier for electrons between insulators was no better than predicting none.", "caveats": ["By our own rule, a cell is partly crystallised if its cations' strongest Bragg peak is over half a perfect crystal's. Glassy ones have 0.15 to 0.4 of it, and some lie between.", "The hybrid's gaps of these glasses can miss those of real films by about 2 eV either way. Silica's is 9.9 eV against a measured 8.9 (Afanas'ev and Stesmans, 2000), and MgO's barriers on GaN are 2.3 eV for holes and 0.1 for electrons, against a measured 1.2 and 2.8 (Supardan and colleagues, 2019)."], "against_photoemission": "This very pair wasn't compared. In the check's HfO₂ on GaN, the barrier for holes is 0.31 eV above the median of 2 series of measurements (whose values span 1.3 eV). This design may miss by another amount.", "quench_ps": 13.8, "partly_crystallised": false, "strongest_bragg_peak_of_the_cations": 0.184, "barriers_ev": {"electrons": 2.12, "holes": 1.047}, "r2scan_gap_at_one_k_point_ev": 2.288, "largest_force_left_ev_angstrom": 0.089, "structure_from_learned_potential": {"lattice_angstrom": [[9.567, 5.524, 0.0], [-9.567, 5.524, 0.0], [0.0, 0.0, 44.523]], "sites_fractional": [["Ga", 0.0032, 0.4976, 0.6308], ["Ga", 0.1672, 0.8282, 0.6289], ["Ga", 0.9951, 0.9862, 0.6288], ["Ga", 0.1685, 0.3331, 0.6298], ["Ga", 0.3369, 0.6695, 0.6279], ["Ga", 0.3307, 0.1555, 0.6293], ["Ga", 0.4928, 0.4891, 0.6313], ["Ga", 0.6632, 0.8263, 0.6313], ["Ga", 0.5049, 0.003, 0.6321], ["Ga", 0.6646, 0.3294, 0.6306], ["Ga", 0.8327, 0.6596, 0.6298], ["Ga", 0.8381, 0.1576, 0.629], ["N", 0.165, 0.661, 0.6148], ["N", 0.3355, 0.9925, 0.6152], ["N", 0.1634, 0.161, 0.6168], ["N", 0.3345, 0.4996, 0.6155], ["N", 0.5058, 0.838, 0.6155], ["N", 0.4963, 0.3246, 0.6158], ["N", 0.6623, 0.6577, 0.6175], ["N", 0.8309, 0.9883, 0.615], ["N", 0.6739, 0.1669, 0.6166], ["N", 0.8338, 0.493, 0.6163], ["N", 0.9991, 0.8249, 0.6143], ["N", 0.0004, 0.3305, 0.6159], ["Ga", 0.166, 0.6658, 0.5714], ["Ga", 0.3341, 0.9987, 0.5717], ["Ga", 0.1662, 0.166, 0.5722], ["Ga", 0.3338, 0.5001, 0.5717], ["Ga", 0.5016, 0.8352, 0.5719], ["Ga", 0.4997, 0.3324, 0.5719], ["Ga", 0.6659, 0.6656, 0.5726], ["Ga", 0.8327, 0.998, 0.5715], ["Ga", 0.6674, 0.1666, 0.5724], ["Ga", 0.8337, 0.4988, 0.5722], ["Ga", 1.0, 0.8322, 0.5712], ["Ga", 0.0, 0.3335, 0.5719], ["N", 0.0, 0.5, 0.5575], ["N", 0.1667, 0.8333, 0.5575], ["N", 0.0, 0.0, 0.5575], ["N", 0.1667, 0.3333, 0.5575], ["N", 0.3333, 0.6667, 0.5575], ["N", 0.3333, 0.1667, 0.5575], ["N", 0.5, 0.5, 0.5575], ["N", 0.6667, 0.8333, 0.5575], ["N", 0.5, 0.0, 0.5575], ["N", 0.6667, 0.3333, 0.5575], ["N", 0.8333, 0.6667, 0.5575], ["N", 0.8333, 0.1667, 0.5575], ["Ga", 0.0, 0.5, 0.5135], ["Ga", 0.1667, 0.8333, 0.5135], ["Ga", 0.0, 0.0, 0.5135], ["Ga", 0.1667, 0.3333, 0.5135], ["Ga", 0.3333, 0.6667, 0.5135], ["Ga", 0.3333, 0.1667, 0.5135], ["Ga", 0.5, 0.5, 0.5135], ["Ga", 0.6667, 0.8333, 0.5135], ["Ga", 0.5, 0.0, 0.5135], ["Ga", 0.6667, 0.3333, 0.5135], ["Ga", 0.8333, 0.6667, 0.5135], ["Ga", 0.8333, 0.1667, 0.5135], ["N", 0.1667, 0.6667, 0.4991], ["N", 0.3333, 1.0, 0.4991], ["N", 0.1667, 0.1667, 0.4991], ["N", 0.3333, 0.5, 0.4991], ["N", 0.5, 0.8333, 0.4991], ["N", 0.5, 0.3333, 0.4991], ["N", 0.6667, 0.6667, 0.4991], ["N", 0.8333, 1.0, 0.4991], ["N", 0.6667, 0.1667, 0.4991], ["N", 0.8333, 0.5, 0.4991], ["N", 0.0, 0.8333, 0.4991], ["N", 1.0, 0.3333, 0.4991], ["Ga", 0.1667, 0.6667, 0.4552], ["Ga", 0.3333, 1.0, 0.4552], ["Ga", 0.1667, 0.1667, 0.4552], ["Ga", 0.3333, 0.5, 0.4552], ["Ga", 0.5, 0.8333, 0.4552], ["Ga", 0.5, 0.3333, 0.4552], ["Ga", 0.6667, 0.6667, 0.4552], ["Ga", 0.8333, 1.0, 0.4552], ["Ga", 0.6667, 0.1667, 0.4552], ["Ga", 0.8333, 0.5, 0.4552], ["Ga", 0.0, 0.8333, 0.4552], ["Ga", 1.0, 0.3333, 0.4552], ["N", 0.0, 0.5, 0.4408], ["N", 0.1667, 0.8333, 0.4408], ["N", 0.0, 0.0, 0.4408], ["N", 0.1667, 0.3333, 0.4408], ["N", 0.3333, 0.6667, 0.4408], ["N", 0.3333, 0.1667, 0.4408], ["N", 0.5, 0.5, 0.4408], ["N", 0.6667, 0.8333, 0.4408], ["N", 0.5, 0.0, 0.4408], ["N", 0.6667, 0.3333, 0.4408], ["N", 0.8333, 0.6667, 0.4408], ["N", 0.8333, 0.1667, 0.4408], ["Ga", 0.0, 0.5, 0.3968], ["Ga", 0.1667, 0.8333, 0.3968], ["Ga", 0.0, 0.0, 0.3968], ["Ga", 0.1667, 0.3333, 0.3968], ["Ga", 0.3333, 0.6667, 0.3968], ["Ga", 0.3333, 0.1667, 0.3968], ["Ga", 0.5, 0.5, 0.3968], ["Ga", 0.6667, 0.8333, 0.3968], ["Ga", 0.5, 0.0, 0.3968], ["Ga", 0.6667, 0.3333, 0.3968], ["Ga", 0.8333, 0.6667, 0.3968], ["Ga", 0.8333, 0.1667, 0.3968], ["N", 0.1667, 0.6667, 0.3825], ["N", 0.3333, 1.0, 0.3825], ["N", 0.1667, 0.1667, 0.3825], ["N", 0.3333, 0.5, 0.3825], ["N", 0.5, 0.8333, 0.3825], ["N", 0.5, 0.3333, 0.3825], ["N", 0.6667, 0.6667, 0.3825], ["N", 0.8333, 1.0, 0.3825], ["N", 0.6667, 0.1667, 0.3825], ["N", 0.8333, 0.5, 0.3825], ["N", 0.0, 0.8333, 0.3825], ["N", 1.0, 0.3333, 0.3825], ["H", 0.3333, 1.0, 0.3596], ["H", 0.1667, 0.1667, 0.3596], ["H", 0.3333, 0.5, 0.3596], ["H", 0.5, 0.8333, 0.3596], ["H", 0.6667, 0.6667, 0.3596], ["H", 0.6667, 0.1667, 0.3596], ["H", 0.8333, 0.5, 0.3596], ["H", 0.0, 0.8333, 0.3596], ["H", 1.0, 0.3333, 0.3596], ["Ga", 0.9975, 0.4997, 0.9982], ["Ga", 0.158, 0.8327, 0.0012], ["Ga", 0.0042, 0.0047, 0.0012], ["Ga", 0.166, 0.3335, 0.0009], ["Ga", 0.3295, 0.672, 0.9991], ["Ga", 0.3422, 0.1767, 0.0023], ["Ga", 0.5008, 0.5052, 0.0023], ["Ga", 0.6646, 0.8347, 0.001], ["Ga", 0.4957, 0.0003, 0.0007], ["Ga", 0.6681, 0.3376, 0.0018], ["Ga", 0.8329, 0.6738, 0.9996], ["Ga", 0.8301, 0.1684, 0.9985], ["N", 0.1618, 0.6662, 0.0141], ["N", 0.3298, 0.0019, 0.014], ["N", 0.171, 0.1707, 0.0153], ["N", 0.3318, 0.505, 0.0139], ["N", 0.4969, 0.8343, 0.0147], ["N", 0.5049, 0.341, 0.0164], ["N", 0.667, 0.671, 0.0154], ["N", 0.8342, 0.0039, 0.0132], ["N", 0.6637, 0.1673, 0.0144], ["N", 0.8349, 0.5069, 0.0137], ["N", 0.9963, 0.8361, 0.0158], ["N", 0.9977, 0.3324, 0.0136], ["Ga", 0.1658, 0.6659, 0.058], ["Ga", 0.3328, 1.0, 0.0584], ["Ga", 0.1672, 0.1672, 0.0588], ["Ga", 0.333, 0.501, 0.0582], ["Ga", 0.4993, 0.8329, 0.0584], ["Ga", 0.501, 0.3344, 0.0595], ["Ga", 0.6675, 0.6674, 0.0588], ["Ga", 0.8337, 0.0009, 0.0579], ["Ga", 0.6666, 0.1665, 0.0583], ["Ga", 0.8344, 0.5018, 0.0579], ["Ga", 0.9993, 0.8333, 0.0589], ["Ga", 0.9993, 0.3332, 0.0578], ["N", 0.0, 0.5, 0.0727], ["N", 0.1667, 0.8333, 0.0727], ["N", 0.0, 0.0, 0.0727], ["N", 0.1667, 0.3333, 0.0727], ["N", 0.3333, 0.6667, 0.0727], ["N", 0.3333, 0.1667, 0.0727], ["N", 0.5, 0.5, 0.0727], ["N", 0.6667, 0.8333, 0.0727], ["N", 0.5, 0.0, 0.0727], ["N", 0.6667, 0.3333, 0.0727], ["N", 0.8333, 0.6667, 0.0727], ["N", 0.8333, 0.1667, 0.0727], ["Ga", 0.0, 0.5, 0.1167], ["Ga", 0.1667, 0.8333, 0.1167], ["Ga", 0.0, 0.0, 0.1167], ["Ga", 0.1667, 0.3333, 0.1167], ["Ga", 0.3333, 0.6667, 0.1167], ["Ga", 0.3333, 0.1667, 0.1167], ["Ga", 0.5, 0.5, 0.1167], ["Ga", 0.6667, 0.8333, 0.1167], ["Ga", 0.5, 0.0, 0.1167], ["Ga", 0.6667, 0.3333, 0.1167], ["Ga", 0.8333, 0.6667, 0.1167], ["Ga", 0.8333, 0.1667, 0.1167], ["N", 0.1667, 0.6667, 0.131], ["N", 0.3333, 1.0, 0.131], ["N", 0.1667, 0.1667, 0.131], ["N", 0.3333, 0.5, 0.131], ["N", 0.5, 0.8333, 0.131], ["N", 0.5, 0.3333, 0.131], ["N", 0.6667, 0.6667, 0.131], ["N", 0.8333, 1.0, 0.131], ["N", 0.6667, 0.1667, 0.131], ["N", 0.8333, 0.5, 0.131], ["N", 0.0, 0.8333, 0.131], ["N", 1.0, 0.3333, 0.131], ["Ga", 0.1667, 0.6667, 0.175], ["Ga", 0.3333, 1.0, 0.175], ["Ga", 0.1667, 0.1667, 0.175], ["Ga", 0.3333, 0.5, 0.175], ["Ga", 0.5, 0.8333, 0.175], ["Ga", 0.5, 0.3333, 0.175], ["Ga", 0.6667, 0.6667, 0.175], ["Ga", 0.8333, 1.0, 0.175], ["Ga", 0.6667, 0.1667, 0.175], ["Ga", 0.8333, 0.5, 0.175], ["Ga", 0.0, 0.8333, 0.175], ["Ga", 1.0, 0.3333, 0.175], ["N", 0.0, 0.5, 0.1894], ["N", 0.1667, 0.8333, 0.1894], ["N", 0.0, 0.0, 0.1894], ["N", 0.1667, 0.3333, 0.1894], ["N", 0.3333, 0.6667, 0.1894], ["N", 0.3333, 0.1667, 0.1894], ["N", 0.5, 0.5, 0.1894], ["N", 0.6667, 0.8333, 0.1894], ["N", 0.5, 0.0, 0.1894], ["N", 0.6667, 0.3333, 0.1894], ["N", 0.8333, 0.6667, 0.1894], ["N", 0.8333, 0.1667, 0.1894], ["Ga", 0.0, 0.5, 0.2333], ["Ga", 0.1667, 0.8333, 0.2333], ["Ga", 0.0, 0.0, 0.2333], ["Ga", 0.1667, 0.3333, 0.2333], ["Ga", 0.3333, 0.6667, 0.2333], ["Ga", 0.3333, 0.1667, 0.2333], ["Ga", 0.5, 0.5, 0.2333], ["Ga", 0.6667, 0.8333, 0.2333], ["Ga", 0.5, 0.0, 0.2333], ["Ga", 0.6667, 0.3333, 0.2333], ["Ga", 0.8333, 0.6667, 0.2333], ["Ga", 0.8333, 0.1667, 0.2333], ["N", 0.1667, 0.6667, 0.2477], ["N", 0.3333, 1.0, 0.2477], ["N", 0.1667, 0.1667, 0.2477], ["N", 0.3333, 0.5, 0.2477], ["N", 0.5, 0.8333, 0.2477], ["N", 0.5, 0.3333, 0.2477], ["N", 0.6667, 0.6667, 0.2477], ["N", 0.8333, 1.0, 0.2477], ["N", 0.6667, 0.1667, 0.2477], ["N", 0.8333, 0.5, 0.2477], ["N", 0.0, 0.8333, 0.2477], ["N", 1.0, 0.3333, 0.2477], ["H", 0.3333, 1.0, 0.2706], ["H", 0.1667, 0.1667, 0.2706], ["H", 0.3333, 0.5, 0.2706], ["H", 0.5, 0.8333, 0.2706], ["H", 0.6667, 0.6667, 0.2706], ["H", 0.6667, 0.1667, 0.2706], ["H", 0.8333, 0.5, 0.2706], ["H", 0.0, 0.8333, 0.2706], ["H", 1.0, 0.3333, 0.2706], ["O", 0.5823, 0.1418, 0.7238], ["Hf", 0.1105, 0.7672, 0.7594], ["O", 0.2899, 0.3221, 0.9083], ["O", 0.666, 0.5561, 0.7893], ["Hf", 0.8214, 0.4982, 0.703], ["Be", 0.1007, 0.0319, 0.7328], ["Hf", 0.8093, 0.3533, 0.8457], ["O", 0.8356, 0.72, 0.9586], ["Hf", 0.2868, 0.856, 0.9327], ["O", 0.7378, 0.146, 0.8438], ["O", 0.4531, 0.4373, 0.6713], ["Hf", 0.5663, 0.4149, 0.7542], ["O", 0.176, 0.6344, 0.7409], ["Hf", 0.3326, 0.8154, 0.8228], ["O", 0.6475, 0.3459, 0.6725], ["O", 0.142, 0.7662, 0.8992], ["Hf", 0.9925, 0.3022, 0.6961], ["Be", 0.5472, 0.3912, 0.6895], ["Be", 0.6535, 0.2009, 0.6909], ["Hf", 0.5559, 0.0705, 0.8692], ["O", 0.0299, 0.5038, 0.6745], ["O", 0.543, 0.899, 0.8448], ["O", 0.6613, 0.3446, 0.9599], ["O", 0.0443, 0.0101, 0.9604], ["O", 0.6755, 0.9183, 0.7265], ["O", 0.1376, 0.3734, 0.7316], ["O", 0.1895, 0.3045, 0.8526], ["O", 0.303, 0.6675, 0.9571], ["Hf", 0.1869, 0.679, 0.6961], ["Be", 0.2402, 0.0111, 0.8422], ["O", 0.6517, 0.5104, 0.7135], ["O", 0.909, 0.1438, 0.7267], ["O", 0.532, 0.0664, 0.6716], ["O", 0.3665, 0.8641, 0.7122], ["O", 0.9219, 0.9006, 0.7303], ["O", 0.7891, 0.1581, 0.957], ["O", 0.4353, 0.2713, 0.7136], ["Be", 0.6282, 0.8767, 0.7607], ["O", 0.1839, 0.0598, 0.8157], ["O", 0.7122, 0.6861, 0.886], ["O", 0.0002, 0.6869, 0.7156], ["O", 0.2375, 0.6199, 0.8011], ["Hf", 0.6249, 0.4785, 0.8725], ["O", 0.782, 0.535, 0.8435], ["Be", 0.1105, 0.0041, 0.7858], ["O", 0.6853, 0.1547, 0.9067], ["Hf", 0.5397, 0.7333, 0.871], ["Be", 0.3088, 0.3628, 0.8757], ["Be", 0.0819, 0.5898, 0.8132], ["O", 0.1441, 0.15, 0.7067], ["O", 0.4747, 0.7523, 0.7533], ["O", 0.1451, 0.007, 0.8681], ["O", 0.1817, 0.377, 0.7897], ["O", 0.1103, 0.1063, 0.7632], ["Hf", 0.7364, 0.9598, 0.8196], ["O", 0.7592, 0.3738, 0.8035], ["O", 0.7315, 0.8314, 0.7802], ["O", 0.3328, 0.6508, 0.8559], ["Hf", 0.8051, 0.3373, 0.9328], ["Hf", 0.2162, 0.1607, 0.9371], ["O", 0.772, 0.4249, 0.7478], ["O", 0.646, 0.7489, 0.8326], ["O", 0.1403, 0.7207, 0.8392], ["O", 0.8563, 0.653, 0.6703], ["Be", 0.8397, 0.8689, 0.8879], ["O", 0.1999, 0.9611, 0.7307], ["O", 0.4491, 0.5819, 0.7981], ["Be", 0.6194, 0.6691, 0.7996], ["Hf", 0.6357, 0.9814, 0.9331], ["Be", 0.8784, 0.4401, 0.7751], ["Hf", 0.0926, 0.5887, 0.877], ["O", 0.8146, 0.3071, 0.6985], ["O", 0.6168, 0.459, 0.9168], ["O", 0.1672, 0.5011, 0.9037], ["O", 0.4642, 0.9068, 0.9025], ["O", 0.1416, 0.8059, 0.6703], ["O", 0.385, 0.2306, 0.961], ["Hf", 0.062, 0.1019, 0.8421], ["Hf", 0.2905, 0.5017, 0.9337], ["O", 0.9619, 0.4553, 0.9582], ["O", 0.2741, 0.8692, 0.786], ["O", 0.4706, 0.6279, 0.9121], ["O", 0.994, 0.9426, 0.6711], ["O", 0.2551, 0.015, 0.9191], ["Hf", 0.6672, 0.1931, 0.7647], ["Hf", 0.2911, 0.4898, 0.825], ["O", 0.6498, 0.8291, 0.9594], ["O", 0.9634, 0.8755, 0.91], ["O", 0.6036, 0.2802, 0.8649], ["O", 0.3962, 0.4356, 0.7479], ["Be", 0.7509, 0.5121, 0.809], ["O", 0.8834, 0.1336, 0.6686], ["Hf", 0.4939, 0.7854, 0.705], ["O", 0.9903, 0.5905, 0.7862], ["Be", 0.5432, 0.381, 0.948], ["O", 0.8725, 0.9666, 0.8584], ["O", 0.8847, 0.2976, 0.7708], ["O", 0.9968, 0.8478, 0.78], ["Be", 0.9946, 0.7763, 0.6839], ["O", 0.9396, 0.1025, 0.8073], ["O", 0.8888, 0.4435, 0.8911], ["Be", 0.9801, 0.8519, 0.9452], ["Hf", 0.0223, 0.2279, 0.7665], ["O", 0.6992, 0.8791, 0.9035], ["O", 0.1853, 0.324, 0.9596], ["O", 0.6436, 0.0092, 0.7837], ["Be", 0.8728, 0.8516, 0.7634], ["O", 0.5188, 0.5111, 0.9606], ["O", 0.3514, 0.5815, 0.7103], ["O", 0.6609, 0.8328, 0.6733], ["O", 0.1273, 0.817, 0.9602], ["Be", 0.1432, 0.0633, 0.6805], ["Hf", 0.3082, 0.5615, 0.7583], ["Hf", 0.3049, 0.3625, 0.7058], ["O", 0.4479, 0.4801, 0.8598], ["Be", 0.1119, 0.9083, 0.896], ["O", 0.0203, 0.4601, 0.8384], ["Hf", 0.6617, 0.6759, 0.932], ["Hf", 0.8391, 0.9709, 0.6999], ["O", 0.3713, 0.998, 0.8462], ["Hf", 0.3813, 0.0565, 0.706], ["O", 0.4728, 0.9699, 0.9591], ["O", 0.5201, 0.2376, 0.7739], ["O", 0.2877, 0.0955, 0.669], ["O", 0.3489, 0.723, 0.6669], ["O", 0.1678, 0.3506, 0.6709]]}, "structure_after_r2scan": {"lattice_angstrom": [[9.567, 5.524, 0.0], [-9.567, 5.524, 0.0], [0.0, 0.0, 44.523]], "sites_fractional": [["Ga", 0.004, 0.4993, 0.6307], ["Ga", 0.1676, 0.83, 0.629], ["Ga", 0.9959, 0.9885, 0.6289], ["Ga", 0.1687, 0.3347, 0.6296], ["Ga", 0.3379, 0.6723, 0.628], ["Ga", 0.3307, 0.1572, 0.6295], ["Ga", 0.493, 0.4912, 0.6313], ["Ga", 0.6639, 0.8286, 0.6312], ["Ga", 0.5051, 0.005, 0.6322], ["Ga", 0.6645, 0.3315, 0.6308], ["Ga", 0.8338, 0.6618, 0.6297], ["Ga", 0.8381, 0.1592, 0.6289], ["N", 0.1658, 0.663, 0.6148], ["N", 0.3358, 0.9945, 0.6153], ["N", 0.1639, 0.1628, 0.6166], ["N", 0.3348, 0.5018, 0.6155], ["N", 0.507, 0.8403, 0.6153], ["N", 0.4962, 0.3264, 0.6158], ["N", 0.663, 0.6596, 0.6175], ["N", 0.8318, 0.9903, 0.615], ["N", 0.6741, 0.1691, 0.6166], ["N", 0.8342, 0.4947, 0.6163], ["N", 0.9999, 0.8271, 0.6143], ["N", 0.0006, 0.3319, 0.6158], ["Ga", 0.1661, 0.6661, 0.5715], ["Ga", 0.3342, 0.9989, 0.5719], ["Ga", 0.1663, 0.1662, 0.5722], ["Ga", 0.3339, 0.5005, 0.5719], ["Ga", 0.5018, 0.8356, 0.572], ["Ga", 0.4996, 0.3325, 0.5721], ["Ga", 0.666, 0.6659, 0.5728], ["Ga", 0.8327, 0.9982, 0.5716], ["Ga", 0.6674, 0.167, 0.5725], ["Ga", 0.8337, 0.499, 0.5723], ["Ga", 0.0001, 0.8324, 0.5713], ["Ga", 0.0, 0.3337, 0.572], ["N", 0.0, 0.5, 0.5575], ["N", 0.1667, 0.8333, 0.5575], ["N", 0.0, 0.0, 0.5575], ["N", 0.1667, 0.3333, 0.5575], ["N", 0.3333, 0.6667, 0.5575], ["N", 0.3333, 0.1667, 0.5575], ["N", 0.5, 0.5, 0.5575], ["N", 0.6667, 0.8333, 0.5575], ["N", 0.5, 0.0, 0.5575], ["N", 0.6667, 0.3333, 0.5575], ["N", 0.8333, 0.6667, 0.5575], ["N", 0.8333, 0.1667, 0.5575], ["Ga", 0.0, 0.5, 0.5135], ["Ga", 0.1667, 0.8333, 0.5135], ["Ga", 0.0, 0.0, 0.5135], ["Ga", 0.1667, 0.3333, 0.5135], ["Ga", 0.3333, 0.6667, 0.5135], ["Ga", 0.3333, 0.1667, 0.5135], ["Ga", 0.5, 0.5, 0.5135], ["Ga", 0.6667, 0.8333, 0.5135], ["Ga", 0.5, 0.0, 0.5135], ["Ga", 0.6667, 0.3333, 0.5135], ["Ga", 0.8333, 0.6667, 0.5135], ["Ga", 0.8333, 0.1667, 0.5135], ["N", 0.1667, 0.6667, 0.4991], ["N", 0.3333, 1.0, 0.4991], ["N", 0.1667, 0.1667, 0.4991], ["N", 0.3333, 0.5, 0.4991], ["N", 0.5, 0.8333, 0.4991], ["N", 0.5, 0.3333, 0.4991], ["N", 0.6667, 0.6667, 0.4991], ["N", 0.8333, 1.0, 0.4991], ["N", 0.6667, 0.1667, 0.4991], ["N", 0.8333, 0.5, 0.4991], ["N", 0.0, 0.8333, 0.4991], ["N", 1.0, 0.3333, 0.4991], ["Ga", 0.1667, 0.6667, 0.4552], ["Ga", 0.3333, 1.0, 0.4552], ["Ga", 0.1667, 0.1667, 0.4552], ["Ga", 0.3333, 0.5, 0.4552], ["Ga", 0.5, 0.8333, 0.4552], ["Ga", 0.5, 0.3333, 0.4552], ["Ga", 0.6667, 0.6667, 0.4552], ["Ga", 0.8333, 1.0, 0.4552], ["Ga", 0.6667, 0.1667, 0.4552], ["Ga", 0.8333, 0.5, 0.4552], ["Ga", 0.0, 0.8333, 0.4552], ["Ga", 1.0, 0.3333, 0.4552], ["N", 0.0, 0.5, 0.4408], ["N", 0.1667, 0.8333, 0.4408], ["N", 0.0, 0.0, 0.4408], ["N", 0.1667, 0.3333, 0.4408], ["N", 0.3333, 0.6667, 0.4408], ["N", 0.3333, 0.1667, 0.4408], ["N", 0.5, 0.5, 0.4408], ["N", 0.6667, 0.8333, 0.4408], ["N", 0.5, 0.0, 0.4408], ["N", 0.6667, 0.3333, 0.4408], ["N", 0.8333, 0.6667, 0.4408], ["N", 0.8333, 0.1667, 0.4408], ["Ga", 0.0, 0.5, 0.3968], ["Ga", 0.1667, 0.8333, 0.3968], ["Ga", 0.0, 0.0, 0.3968], ["Ga", 0.1667, 0.3333, 0.3968], ["Ga", 0.3333, 0.6667, 0.3968], ["Ga", 0.3333, 0.1667, 0.3968], ["Ga", 0.5, 0.5, 0.3968], ["Ga", 0.6667, 0.8333, 0.3968], ["Ga", 0.5, 0.0, 0.3968], ["Ga", 0.6667, 0.3333, 0.3968], ["Ga", 0.8333, 0.6667, 0.3968], ["Ga", 0.8333, 0.1667, 0.3968], ["N", 0.1667, 0.6667, 0.3825], ["N", 0.3333, 1.0, 0.3825], ["N", 0.1667, 0.1667, 0.3825], ["N", 0.3333, 0.5, 0.3825], ["N", 0.5, 0.8333, 0.3825], ["N", 0.5, 0.3333, 0.3825], ["N", 0.6667, 0.6667, 0.3825], ["N", 0.8333, 1.0, 0.3825], ["N", 0.6667, 0.1667, 0.3825], ["N", 0.8333, 0.5, 0.3825], ["N", 0.0, 0.8333, 0.3825], ["N", 1.0, 0.3333, 0.3825], ["H", 0.3333, 1.0, 0.3596], ["H", 0.1667, 0.1667, 0.3596], ["H", 0.3333, 0.5, 0.3596], ["H", 0.5, 0.8333, 0.3596], ["H", 0.6667, 0.6667, 0.3596], ["H", 0.6667, 0.1667, 0.3596], ["H", 0.8333, 0.5, 0.3596], ["H", 0.0, 0.8333, 0.3596], ["H", 1.0, 0.3333, 0.3596], ["Ga", 0.998, 0.5006, 0.998], ["Ga", 0.1605, 0.8328, 0.0018], ["Ga", 0.0042, 0.0047, 0.0007], ["Ga", 0.1658, 0.3336, 0.0007], ["Ga", 0.3296, 0.6716, 0.9993], ["Ga", 0.3426, 0.1772, 0.0017], ["Ga", 0.5011, 0.5059, 0.0021], ["Ga", 0.6644, 0.8352, 0.0006], ["Ga", 0.4957, 0.0005, 0.0003], ["Ga", 0.6685, 0.3386, 0.0012], ["Ga", 0.8339, 0.6755, 0.9991], ["Ga", 0.8305, 0.1692, 0.9981], ["N", 0.1624, 0.6653, 0.0146], ["N", 0.3314, 0.0036, 0.0142], ["N", 0.1712, 0.1706, 0.015], ["N", 0.332, 0.5046, 0.014], ["N", 0.4972, 0.835, 0.0147], ["N", 0.5052, 0.3414, 0.0161], ["N", 0.6676, 0.6719, 0.0152], ["N", 0.8344, 0.0044, 0.0131], ["N", 0.6642, 0.1682, 0.014], ["N", 0.8351, 0.5079, 0.0135], ["N", 0.9974, 0.8369, 0.0157], ["N", 0.9977, 0.3329, 0.0136], ["Ga", 0.1658, 0.6656, 0.0581], ["Ga", 0.3332, 0.0004, 0.0583], ["Ga", 0.1672, 0.1671, 0.0586], ["Ga", 0.333, 0.501, 0.0581], ["Ga", 0.4993, 0.833, 0.0583], ["Ga", 0.501, 0.3344, 0.0592], ["Ga", 0.6676, 0.6676, 0.0586], ["Ga", 0.8336, 0.001, 0.0577], ["Ga", 0.6665, 0.1666, 0.0581], ["Ga", 0.8344, 0.502, 0.0577], ["Ga", 0.9991, 0.8333, 0.0587], ["Ga", 0.9993, 0.3332, 0.0577], ["N", 0.0, 0.5, 0.0727], ["N", 0.1667, 0.8333, 0.0727], ["N", 0.0, 0.0, 0.0727], ["N", 0.1667, 0.3333, 0.0727], ["N", 0.3333, 0.6667, 0.0727], ["N", 0.3333, 0.1667, 0.0727], ["N", 0.5, 0.5, 0.0727], ["N", 0.6667, 0.8333, 0.0727], ["N", 0.5, 0.0, 0.0727], ["N", 0.6667, 0.3333, 0.0727], ["N", 0.8333, 0.6667, 0.0727], ["N", 0.8333, 0.1667, 0.0727], ["Ga", 0.0, 0.5, 0.1167], ["Ga", 0.1667, 0.8333, 0.1167], ["Ga", 0.0, 0.0, 0.1167], ["Ga", 0.1667, 0.3333, 0.1167], ["Ga", 0.3333, 0.6667, 0.1167], ["Ga", 0.3333, 0.1667, 0.1167], ["Ga", 0.5, 0.5, 0.1167], ["Ga", 0.6667, 0.8333, 0.1167], ["Ga", 0.5, 0.0, 0.1167], ["Ga", 0.6667, 0.3333, 0.1167], ["Ga", 0.8333, 0.6667, 0.1167], ["Ga", 0.8333, 0.1667, 0.1167], ["N", 0.1667, 0.6667, 0.131], ["N", 0.3333, 1.0, 0.131], ["N", 0.1667, 0.1667, 0.131], ["N", 0.3333, 0.5, 0.131], ["N", 0.5, 0.8333, 0.131], ["N", 0.5, 0.3333, 0.131], ["N", 0.6667, 0.6667, 0.131], ["N", 0.8333, 1.0, 0.131], ["N", 0.6667, 0.1667, 0.131], ["N", 0.8333, 0.5, 0.131], ["N", 0.0, 0.8333, 0.131], ["N", 1.0, 0.3333, 0.131], ["Ga", 0.1667, 0.6667, 0.175], ["Ga", 0.3333, 1.0, 0.175], ["Ga", 0.1667, 0.1667, 0.175], ["Ga", 0.3333, 0.5, 0.175], ["Ga", 0.5, 0.8333, 0.175], ["Ga", 0.5, 0.3333, 0.175], ["Ga", 0.6667, 0.6667, 0.175], ["Ga", 0.8333, 1.0, 0.175], ["Ga", 0.6667, 0.1667, 0.175], ["Ga", 0.8333, 0.5, 0.175], ["Ga", 0.0, 0.8333, 0.175], ["Ga", 1.0, 0.3333, 0.175], ["N", 0.0, 0.5, 0.1894], ["N", 0.1667, 0.8333, 0.1894], ["N", 0.0, 0.0, 0.1894], ["N", 0.1667, 0.3333, 0.1894], ["N", 0.3333, 0.6667, 0.1894], ["N", 0.3333, 0.1667, 0.1894], ["N", 0.5, 0.5, 0.1894], ["N", 0.6667, 0.8333, 0.1894], ["N", 0.5, 0.0, 0.1894], ["N", 0.6667, 0.3333, 0.1894], ["N", 0.8333, 0.6667, 0.1894], ["N", 0.8333, 0.1667, 0.1894], ["Ga", 0.0, 0.5, 0.2333], ["Ga", 0.1667, 0.8333, 0.2333], ["Ga", 0.0, 0.0, 0.2333], ["Ga", 0.1667, 0.3333, 0.2333], ["Ga", 0.3333, 0.6667, 0.2333], ["Ga", 0.3333, 0.1667, 0.2333], ["Ga", 0.5, 0.5, 0.2333], ["Ga", 0.6667, 0.8333, 0.2333], ["Ga", 0.5, 0.0, 0.2333], ["Ga", 0.6667, 0.3333, 0.2333], ["Ga", 0.8333, 0.6667, 0.2333], ["Ga", 0.8333, 0.1667, 0.2333], ["N", 0.1667, 0.6667, 0.2477], ["N", 0.3333, 1.0, 0.2477], ["N", 0.1667, 0.1667, 0.2477], ["N", 0.3333, 0.5, 0.2477], ["N", 0.5, 0.8333, 0.2477], ["N", 0.5, 0.3333, 0.2477], ["N", 0.6667, 0.6667, 0.2477], ["N", 0.8333, 1.0, 0.2477], ["N", 0.6667, 0.1667, 0.2477], ["N", 0.8333, 0.5, 0.2477], ["N", 0.0, 0.8333, 0.2477], ["N", 1.0, 0.3333, 0.2477], ["H", 0.3333, 1.0, 0.2706], ["H", 0.1667, 0.1667, 0.2706], ["H", 0.3333, 0.5, 0.2706], ["H", 0.5, 0.8333, 0.2706], ["H", 0.6667, 0.6667, 0.2706], ["H", 0.6667, 0.1667, 0.2706], ["H", 0.8333, 0.5, 0.2706], ["H", 0.0, 0.8333, 0.2706], ["H", 1.0, 0.3333, 0.2706], ["O", 0.5837, 0.1486, 0.7237], ["Hf", 0.1089, 0.7725, 0.7593], ["O", 0.2862, 0.3221, 0.9077], ["O", 0.6624, 0.5604, 0.7893], ["Hf", 0.819, 0.5032, 0.7033], ["Be", 0.0991, 0.0363, 0.7331], ["Hf", 0.8067, 0.3585, 0.8457], ["O", 0.832, 0.7235, 0.9583], ["Hf", 0.2851, 0.8563, 0.9322], ["O", 0.7338, 0.151, 0.8434], ["O", 0.4521, 0.4419, 0.6713], ["Hf", 0.5639, 0.4199, 0.754], ["O", 0.1748, 0.6404, 0.7411], ["Hf", 0.3286, 0.8217, 0.8226], ["O", 0.6465, 0.3516, 0.6725], ["O", 0.1383, 0.7689, 0.8989], ["Hf", 0.9915, 0.3059, 0.6959], ["Be", 0.5458, 0.3959, 0.6896], ["Be", 0.6533, 0.2069, 0.691], ["Hf", 0.5539, 0.0751, 0.8689], ["O", 0.0334, 0.5075, 0.6738], ["O", 0.5391, 0.9036, 0.8443], ["O", 0.661, 0.3477, 0.9593], ["O", 0.039, 0.0104, 0.9597], ["O", 0.675, 0.9235, 0.7265], ["O", 0.1361, 0.3764, 0.7313], ["O", 0.181, 0.3079, 0.8527], ["O", 0.3041, 0.6658, 0.9575], ["Hf", 0.1895, 0.6811, 0.6961], ["Be", 0.2368, 0.0178, 0.8435], ["O", 0.6498, 0.5167, 0.7132], ["O", 0.9082, 0.1482, 0.7266], ["O", 0.5326, 0.073, 0.6714], ["O", 0.3669, 0.8689, 0.712], ["O", 0.9216, 0.9061, 0.7307], ["O", 0.7902, 0.1593, 0.9566], ["O", 0.4347, 0.2766, 0.7135], ["Be", 0.6273, 0.8812, 0.7605], ["O", 0.1797, 0.0629, 0.8166], ["O", 0.7057, 0.6871, 0.8853], ["O", 0.9997, 0.691, 0.7156], ["O", 0.2347, 0.6258, 0.8011], ["Hf", 0.6171, 0.4793, 0.872], ["O", 0.7753, 0.537, 0.8436], ["Be", 0.1096, 0.0096, 0.7863], ["O", 0.6838, 0.1566, 0.9066], ["Hf", 0.5327, 0.738, 0.871], ["Be", 0.302, 0.364, 0.8752], ["Be", 0.0793, 0.5967, 0.8132], ["O", 0.142, 0.1535, 0.7067], ["O", 0.4747, 0.755, 0.7529], ["O", 0.1426, 0.015, 0.8694], ["O", 0.1792, 0.3827, 0.7893], ["O", 0.1108, 0.1119, 0.7635], ["Hf", 0.7329, 0.9625, 0.8192], ["O", 0.7564, 0.3782, 0.8033], ["O", 0.7303, 0.8367, 0.7802], ["O", 0.3247, 0.6544, 0.8563], ["Hf", 0.8052, 0.3394, 0.9324], ["Hf", 0.2142, 0.1624, 0.9367], ["O", 0.7693, 0.4293, 0.7478], ["O", 0.6385, 0.7512, 0.8325], ["O", 0.136, 0.7263, 0.8388], ["O", 0.8577, 0.6566, 0.6702], ["Be", 0.8313, 0.8673, 0.8868], ["O", 0.1979, 0.9652, 0.7303], ["O", 0.4439, 0.5846, 0.7983], ["Be", 0.6133, 0.6706, 0.8], ["Hf", 0.6343, 0.9834, 0.9328], ["Be", 0.8758, 0.4446, 0.7753], ["Hf", 0.0926, 0.5928, 0.8765], ["O", 0.8151, 0.3143, 0.6979], ["O", 0.6121, 0.4615, 0.9164], ["O", 0.165, 0.504, 0.9038], ["O", 0.4639, 0.9065, 0.902], ["O", 0.1419, 0.8079, 0.6702], ["O", 0.3834, 0.2312, 0.9605], ["Hf", 0.0565, 0.1048, 0.8425], ["Hf", 0.2869, 0.5013, 0.9335], ["O", 0.9611, 0.4563, 0.9581], ["O", 0.2737, 0.8762, 0.7857], ["O", 0.4657, 0.629, 0.9118], ["O", 0.9936, 0.9469, 0.671], ["O", 0.2501, 0.0139, 0.9198], ["Hf", 0.6656, 0.1985, 0.765], ["Hf", 0.2848, 0.4931, 0.8249], ["O", 0.6475, 0.8302, 0.9592], ["O", 0.9548, 0.8759, 0.9091], ["O", 0.5996, 0.2829, 0.8652], ["O", 0.397, 0.4447, 0.747], ["Be", 0.7466, 0.5155, 0.809], ["O", 0.8823, 0.1371, 0.6685], ["Hf", 0.4944, 0.7903, 0.705], ["O", 0.9874, 0.5957, 0.786], ["Be", 0.5423, 0.3835, 0.9476], ["O", 0.8662, 0.967, 0.8578], ["O", 0.8836, 0.3034, 0.7705], ["O", 0.996, 0.8537, 0.7802], ["Be", 0.9964, 0.7764, 0.6841], ["O", 0.937, 0.106, 0.8071], ["O", 0.888, 0.4449, 0.891], ["Be", 0.9621, 0.8589, 0.9437], ["Hf", 0.0199, 0.232, 0.7665], ["O", 0.6957, 0.8807, 0.9031], ["O", 0.1818, 0.3226, 0.9595], ["O", 0.6409, 0.0128, 0.7833], ["Be", 0.8717, 0.8569, 0.7639], ["O", 0.5165, 0.5117, 0.9605], ["O", 0.342, 0.5876, 0.7096], ["O", 0.6614, 0.8378, 0.6731], ["O", 0.138, 0.8154, 0.9615], ["Be", 0.142, 0.0655, 0.681], ["Hf", 0.3053, 0.5665, 0.7583], ["Hf", 0.3024, 0.366, 0.7058], ["O", 0.4403, 0.4802, 0.8593], ["Be", 0.1079, 0.9099, 0.8963], ["O", 0.0176, 0.4659, 0.8379], ["Hf", 0.6562, 0.6762, 0.9313], ["Hf", 0.8386, 0.975, 0.7001], ["O", 0.3669, 0.0026, 0.8469], ["Hf", 0.3817, 0.0614, 0.7063], ["O", 0.4718, 0.9713, 0.9588], ["O", 0.5174, 0.242, 0.7736], ["O", 0.2864, 0.0986, 0.6692], ["O", 0.3522, 0.7319, 0.6664], ["O", 0.1666, 0.3527, 0.6705]]}, "definitions": "The barrier for holes is the channel's valence edge less the insulator's, and that for electrons is the insulator's conduction edge less the channel's. By our own rule, the glass's valence edge passes over one filled level for every 20 anions, which in oxides usually puts it 0.2 to 0.7 eV under the highest, and with nitrogen can put it further. Its conduction edge passes over up to as many empty levels that are spread over fewer than ten atoms.", "run_times": ["r²SCAN and HSE06 on the channel's crystal (4 atoms): 11 s on 16 vCPUs (Intel Xeon).", "melt, quench and vibrations of the glass with PET-MAD, 6 runs (112 atoms): 1,056 to 1,323 s each on 4 vCPUs (Intel Xeon).", "r²SCAN relaxation of the glass in the DFT code, 6 runs (112 atoms): 329 to 565 s each on 16 vCPUs (Intel Xeon).", "levels of the glass in the DFT code, once with HSE06 and twice with dielectric-dependent PBE0, 6 runs (112 atoms): 555 to 1,049 s each on 16 vCPUs (Intel Xeon).", "melt and quench of the insulator on the channel with PET-MAD, 10 runs (294 atoms): 587 to 2,249 s each on 16 vCPUs (AMD EPYC, Intel Xeon).", "r²SCAN relaxation of the stack in the DFT code, 10 runs (384 atoms): 339 to 1,021 s each on 16 vCPUs (Intel Xeon)."]}